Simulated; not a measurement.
{"formula": "NaNi3(CO3)4", "space_group": "R32", "property": "relaxed structure and formation energy", "method": {"name": "r²SCAN+U (U = 2.4 eV on Ni)", "program": "dft", "known_error": "On oxides and halides with a U in our tests, it missed measured formation enthalpies by 0.03 eV per atom and volumes by 1% on average. Its competing phases and elements may have used any of our builds. Put on one zero, their energies agreed within 0.13 meV per atom in nine of ten, but about one magnetic run in fifty ended in another state."}, "notes": ["A learned potential took the relaxation's first steps, and DFT finished it. No distortion of lower symmetry was looked for, except any that an order of spins or orbitals brings, so the crystal may be unstable against one.", "The hull is built from a list of measured and predicted phases of these elements, in the same method. Most of those were relaxed by a learned potential and then loosely by DFT, which in a few left the potential's cell as it was.", "The energies of the metals with a U, and of O₂, F₂ and Cl₂, each have a shift that is fitted to measured formation enthalpies.", "The states at the Fermi level are averaged over about 0.1 eV.", "A label such as C1 counts that element's sites, in the structure's order.", "The formation energy is relative to bcc Na, Ni's fitted energy, graphite and O₂'s fitted energy.", "Our list of phases has no other structure of this formula, so none was compared.", "r²SCAN+U can choose the wrong magnetic order, or give one to a crystal that really has none."], "caution": "Some of these results are doubtful; see the notes after them.", "values": {"formation_energy_eV_per_atom": -1.5, "energy_above_hull_meV_per_atom": 35, "band_gap_eV": 0.0, "states_at_fermi_level_per_eV_per_atom": 0.25, "unenhanced_sommerfeld_coefficient_mJ_per_K2_per_mol_of_atoms": 0.59, "density_g_per_cm3": 3.71, "volume_Å3_per_atom": 9.82, "magnetic_order": "ferromagnetic", "kind_of_order_is_decided_in_this_method": true, "net_moment_μB_per_formula_unit": 5.0, "dimensions_of_bonding": 3, "is_polar": false, "nearest_neighbours_Å": {"C–O": 1.27, "Ni–O": 1.99, "Na–O": 2.39}, "neighbours": {"Na": "6 O at 2.39 Å [NaO₆ trigonal prism; 6 more O at 3.13 Å]", "Ni": "6 O (2 at 1.99 and 4 at 2.07 Å) [NiO₆ octahedron, angles 76 to 99°]", "C1 and C2": "3 O at 1.27 to 1.30 Å", "O1 and O2": "1 C at 1.28 to 1.30 Å and 2 Ni at 2.07 Å", "O3": "1 C at 1.27 Å, 1 Ni at 1.99 Å (C–O–Ni 134°) and 1 Na at 2.39 Å"}, "shortest_distances_of_other_pairs_Å": {"Ni–Ni": 3.26, "Na–Ni": 3.75}, "lowest_mixture_of_other_formulas": [{"formula": "NiCO3", "space_group": "R-3c", "share_of_atoms": 0.75, "formation_energy_eV_per_atom": -1.506, "structure_is_from": "the Materials Project"}, {"formula": "Na2C2O5", "space_group": "P-1", "share_of_atoms": 0.225, "formation_energy_eV_per_atom": -1.802, "structure_is_from": "our own calculations"}, {"formula": "O2", "share_of_atoms": 0.025}], "energy_above_that_mixture_meV_per_atom": 35}, "structure": {"cell": {"a": 9.41, "c": 7.681}, "sites": [["Na", "3a", 0, 0, 0], ["Ni", "9d", 0.5425, 0, 0], ["C", "3b", 0, 0, 0.5], ["C", "9e", 0.4552, 0, 0.5], ["O", "9e", 0.5933, 0, 0.5], ["O", "9e", 0.8639, 0, 0.5], ["O", "18f", 0.0086, 0.2055, 0.1901]], "relaxed_in": "r²SCAN+U (U = 2.4 eV on Ni)", "before_relaxation": {"source": "a calculated one from the Alexandria database", "space_group": "R32", "cell": {"a": 9.522, "c": 7.841}, "sites": [["Na", "3a", 0, 0, 0], ["Ni", "9d", 0.5426, 0, 0], ["C", "3b", 0, 0, 0.5], ["C", "9e", 0.4557, 0, 0.5], ["O", "9e", 0.5931, 0, 0.5], ["O", "9e", 0.8642, 0, 0.5], ["O", "18f", 0.0083, 0.2058, 0.1899]]}}, "notes_on_the_results": {"notes": ["Through its 6 O, Na shares corners with 6 Ni and 6 C. Through its 6 O, Ni shares edges with 2 Ni, and corners with 2 Na and 6 C. Through its 3 O, C1 shares corners with 6 Ni. Through its 3 O, C2 shares corners with 2 Na and 4 Ni.", "Occupations of the d shells' natural orbitals, out of 1 for each spin, with U = 2.4 eV on Ni: Ni, majority 1.00 × 3, 0.98, 0.96 and minority 1.00 × 3, 0.14, 0.13.", "The electrons with a U may settle in several states, and this is the lowest that a search found in this cell.", "Its Fermi level lies about 0.3 eV below a gap of about 3.3 eV, with 1 hole between them for every 20 atoms. A functional without exact exchange, or a high symmetry, can spread out a carrier that the real crystal traps.", "The crystal comes out as a metal with its U, which suits insulators: a U favours moments, and an order of charges or orbitals that would open a gap can be missed."]}, "run_times": {"relaxation_and_ground_state": ["The learned potential PET-OMat, first guess at the structure, which DFT may not use (20 atoms): 15 s on 4 vCPUs (AMD EPYC).", "r²SCAN+U single point, 6 runs (20 atoms): from 12 s (3×3×3 k-mesh, spin-polarised, light settings) to 38 s (160 k-points, spin-polarised, light settings) on 4 vCPUs (Intel Xeon), summing to 2.1 min.", "r²SCAN+U single point, 15 runs (spin-polarised): from 13 s (20 atoms, 200 k-points, light settings) to 4.3 min (40 atoms, 256 k-points) on 16 vCPUs (Intel Xeon), summing to 15 min.", "r²SCAN+U search for the lowest filling of the orbitals, 2 runs (20 atoms, 3×3×3 k-mesh, spin-polarised, light settings): 20 to 23 s each on 4 vCPUs (Intel Xeon).", "r²SCAN+U relaxation, 4 runs (spin-polarised): from 25 s (20 atoms, 6×6×6 k-mesh, 7 steps) to 3.0 min (40 atoms, 108 k-points, 7 steps) on 16 vCPUs (Intel Xeon), summing to 7.0 min.", "r²SCAN+U single point with band energies, 2 runs (20 atoms, 8×8×8 k-mesh, spin-polarised): 31 s (bands at 27 k-points) and 57 s (bands at 164 k-points) on 16 vCPUs (Intel Xeon).", "Together these used 6.3 vCPU-hours."]}}